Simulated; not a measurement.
{"material": "amorphous SiO₂/largely crystalline HfO₂ with an oxide layer of Mg", "family": "dipole layers between amorphous silica and largely crystalline hafnia", "design": {"dopant": "Mg", "codopant": null, "share": 50}, "added_cations_1e14_per_cm2": {"Mg": 7.26}, "method": "Learned potentials made this structure. NEP89 quenched the two films, and PET-MAD relaxed them, and then, with every mass set to 25 u, melted the middle of the stack at 5000 K, held it at 3200 K for 4.5 ps, cooled it to 1400 K in 9 ps and then to 100 K, and relaxed it. r²SCAN at 500 eV (PAW, Γ point, dipole correction) then relaxed it for up to 12 steps, towards 0.12 eV/Å. Atoms tagged 0 stayed where the potentials put them, and those tagged 2 moved as one body. A threshold shift is the vacuum step of a blank, which is the same stack with a layer of HfO₂, less this stack's.", "check_against_measurements": "This method missed its check: for six elements, differences between mean shifts were 0.32 V off, where 0.25 was allowed and predicting no change gives 0.44. That supports a large change's direction, and not its size. The other quantities are unchecked.", "limits": "There is no silicon channel, gate metal or fixed charge, and the layer was put at the interface by hand. The potentials have no explicit long-range electrostatics. PET-MAD's energies favour large dipoles more than r²SCAN's do, so it probably exaggerates differences between layers. The slab's free faces can set its gap.", "note": "This is one small glass. Its step scatters by about 0.8 V from glass to glass, so only the mean of many is a prediction. A state's shares are as the DFT code divides it among the atoms, and another division would give other shares.", "caution": "Some of these results are doubtful; see the notes after them.", "zero_of_the_shifts": "The blank only adds HfO₂ to HfO₂, which should shift nothing, yet its vacuum step lies 0.26 ± 0.05 V from that of the stack with no layer, for an unknown cause. So the zero of these shifts is unsure by about that much, and those from the blank were mostly more negative than the measured ones.", "threshold_shift_of_all_cells_V": {"mean": -0.404, "standard_error": 0.085, "cells": 128, "mean_from_the_stack_with_no_layer": -0.139}, "r2SCAN": {"vacuum_step_hafnia_less_silica_eV": -1.442, "slab_gap_eV": 3.616, "highest_filled_state_shares": {"O": 0.95, "Si": 0.04, "Hf": 0.0, "Mg": 0.01}, "lowest_empty_state_shares": {"O": 0.39, "Si": 0.0, "Hf": 0.61, "Mg": 0.0}, "threshold_shift_V": -0.38, "largest_force_left_eV_per_angstrom": 0.178, "dopants": {"Mg": {"effective_coordination_number": 4.43, "oxygen_bond_angstrom": 2.051, "share_of_its_oxygens_on_Si": 0.48, "share_of_its_oxygens_on_Hf": 0.6}}, "Si_O_Si_bridges": 43, "oxygens_on_one_Si": 10, "O_O_bonds": 0}, "structure_from_the_learned_potentials": {"cell_angstrom": [10.5, 10.5, 28.0], "elements": "O O Si O O O O O O Si Si Si Si O O Si O Si O O O Si Si O O Si O O Si O O O O Si O Si Si O O Si O O O O O O O O Si O O O Si O O O O Si Si Si Si O Si Si O O O O O Si O O Hf O O Hf O Hf Hf O O O Hf Hf O O Hf O Hf O Hf O O O Hf O Hf O O O O O Hf O O O O O O O O O O O O O O O O Hf O O Hf Hf O O O Hf O O Hf Hf O O O Hf O O Hf Hf O Hf Hf Hf O Mg O Mg O O O Mg O O Mg Mg Mg Mg O Mg", "tags": "1100100101001000111011101110101010011110011010010110010101100001001110102121212121212111222222121111122122221112111121111112112222112222122121221111111111111111", "positions_angstrom": [[0.224, 4.504, 11.293], [4.533, 8.402, 9.974], [0.344, 5.976, 6.205], [9.718, 9.804, 5.394], [4.723, 3.234, 10.711], [4.152, 6.838, 7.892], [7.251, 0.693, 5.278], [8.849, 3.214, 12.384], [0.529, 8.757, 7.512], [7.034, 10.442, 11.304], [0.458, 9.596, 8.884], [3.5, 6.407, 6.465], [5.195, 8.295, 14.436], [6.832, 5.11, 6.755], [0.654, 3.058, 7.937], [5.507, 4.121, 6.624], [6.971, 10.458, 9.709], [9.024, 8.548, 10.906], [8.195, 5.628, 9.129], [6.113, 8.684, 7.898], [1.61, 2.476, 10.25], [5.734, 3.913, 9.681], [7.448, 6.088, 10.458], [4.323, 5.068, 6.008], [10.302, 7.87, 11.574], [1.413, 8.545, 11.653], [4.852, 4.475, 13.218], [5.189, 3.599, 8.132], [0.43, 2.084, 9.215], [5.562, 2.706, 5.752], [8.238, 5.549, 11.759], [8.28, 10.356, 7.481], [5.603, 10.005, 11.822], [6.818, 10.139, 8.164], [4.544, 0.043, 5.362], [1.348, 3.372, 11.591], [4.185, 3.382, 12.24], [3.095, 9.656, 11.843], [9.487, 9.286, 9.544], [5.759, 1.071, 5.915], [3.595, 9.379, 7.512], [4.866, 7.825, 12.825], [7.22, 3.278, 9.976], [9.48, 6.137, 7.135], [2.708, 4.154, 12.029], [8.721, 3.647, 7.485], [3.735, 7.748, 5.503], [1.468, 9.135, 10.062], [0.486, 8.895, 5.878], [9.513, 2.099, 10.06], [7.661, 7.676, 10.556], [1.92, 6.02, 6.683], [4.563, 8.34, 8.316], [7.348, 1.447, 11.774], [1.916, 9.595, 5.433], [5.942, 5.484, 10.202], [0.292, 7.362, 5.309], [4.452, 8.881, 11.546], [8.243, 2.537, 10.982], [8.717, 0.44, 6.01], [3.476, 9.358, 5.884], [0.119, 4.393, 5.726], [10.071, 3.192, 6.72], [9.519, 4.783, 12.376], [9.642, 1.796, 6.008], [0.574, 0.648, 8.508], [0.979, 9.67, 12.885], [1.023, 2.267, 12.735], [4.009, 1.898, 12.813], [8.234, 5.179, 7.622], [8.309, 9.639, 11.907], [5.866, 0.78, 7.511], [6.614, 5.889, 21.195], [6.83, 3.4, 18.024], [4.866, 7.003, 20.904], [6.638, 7.083, 17.188], [6.613, 4.516, 22.668], [4.961, 4.348, 18.545], [1.367, 3.226, 22.296], [1.049, 5.555, 16.885], [3.116, 4.516, 22.666], [6.583, 0.419, 19.113], [8.366, 8.476, 22.291], [3.23, 1.393, 16.904], [1.368, 9.731, 20.709], [1.165, 0.182, 16.891], [8.332, 4.551, 18.591], [10.402, 2.926, 15.493], [3.114, 5.889, 21.193], [3.115, 9.766, 22.667], [10.116, 0.643, 21.191], [10.115, 4.519, 22.668], [3.116, 2.076, 22.722], [6.616, 7.325, 22.72], [1.239, 9.585, 18.626], [1.367, 4.48, 20.712], [10.134, 7.14, 17.179], [9.827, 3.235, 18.298], [4.635, 7.763, 17.666], [4.327, 2.54, 18.242], [4.454, 2.372, 15.633], [8.364, 4.481, 20.713], [8.366, 3.225, 22.295], [6.212, 7.304, 15.228], [10.116, 2.077, 22.72], [3.115, 7.325, 22.718], [4.866, 1.754, 20.905], [10.116, 7.328, 22.719], [9.753, 0.354, 14.867], [10.157, 5.705, 19.077], [8.409, 5.92, 17.091], [8.364, 9.73, 20.707], [8.214, 0.764, 17.011], [10.114, 0.47, 19.016], [3.081, 0.042, 18.929], [3.066, 5.291, 18.882], [8.365, 7.005, 20.904], [4.868, 5.361, 16.777], [6.567, 5.742, 19.034], [8.33, 9.774, 18.505], [9.979, 8.461, 18.673], [4.929, 0.168, 17.024], [10.184, 1.704, 16.987], [6.615, 0.64, 21.195], [3.705, 8.051, 15.135], [2.694, 0.412, 14.848], [10.115, 9.769, 22.661], [1.367, 8.476, 22.292], [4.865, 9.727, 20.71], [1.367, 1.757, 20.904], [0.951, 9.759, 14.867], [1.219, 4.368, 18.532], [4.866, 4.478, 20.71], [6.616, 2.075, 22.721], [6.616, 9.766, 22.666], [4.866, 8.473, 22.294], [8.265, 8.513, 16.74], [8.365, 1.756, 20.904], [3.115, 0.64, 21.196], [3.144, 6.741, 16.58], [1.365, 7.005, 20.903], [4.977, 9.51, 18.616], [10.114, 5.891, 21.196], [4.866, 3.224, 22.293], [2.259, 7.251, 12.027], [0.888, 4.654, 15.093], [5.911, 9.784, 14.552], [7.949, 9.938, 15.369], [2.81, 5.412, 14.945], [10.084, 5.145, 13.786], [1.706, 2.67, 17.542], [3.319, 6.056, 13.033], [1.861, 7.918, 17.732], [0.344, 8.022, 15.553], [4.64, 0.848, 14.358], [2.379, 0.752, 12.712], [9.911, 2.095, 13.807], [6.239, 1.629, 17.573], [6.766, 8.448, 18.72], [4.457, 4.253, 15.126]]}, "structure_after_r2SCAN": {"cell_angstrom": [10.5, 10.5, 28.0], "elements": "O O Si O O O O O O Si Si Si Si O O Si O Si O O O Si Si O O Si O O Si O O O O Si O Si Si O O Si O O O O O O O O Si O O O Si O O O O Si Si Si Si O Si Si O O O O O Si O O Hf O O Hf O Hf Hf O O O Hf Hf O O Hf O Hf O Hf O O O Hf O Hf O O O O O Hf O O O O O O O O O O O O O O O O Hf O O Hf Hf O O O Hf O O Hf Hf O O O Hf O O Hf Hf O Hf Hf Hf O Mg O Mg O O O Mg O O Mg Mg Mg Mg O Mg", "tags": "1100100101001000111011101110101010011110011010010110010101100001001110102121212121212111222222121111122122221112111121111112112222112222122121221111111111111111", "positions_angstrom": [[-0.077, 4.547, 11.194], [4.443, 8.553, 9.937], [0.344, 5.976, 6.205], [9.718, 9.804, 5.394], [4.376, 3.314, 10.588], [4.152, 6.838, 7.892], [7.251, 0.693, 5.278], [8.515, 3.368, 12.235], [0.529, 8.757, 7.512], [7.098, 10.336, 11.293], [0.458, 9.596, 8.884], [3.5, 6.407, 6.465], [4.867, 7.948, 14.17], [6.832, 5.11, 6.755], [0.654, 3.058, 7.937], [5.507, 4.121, 6.624], [7.009, 10.479, 9.707], [8.88, 8.398, 10.687], [8.153, 5.406, 9.181], [6.113, 8.684, 7.898], [1.413, 2.419, 10.346], [5.55, 3.884, 9.686], [7.294, 6.078, 10.348], [4.323, 5.068, 6.008], [10.109, 7.539, 11.243], [1.09, 8.296, 11.479], [4.558, 4.437, 13.1], [5.189, 3.599, 8.132], [0.346, 2.083, 9.187], [5.562, 2.706, 5.752], [7.993, 5.768, 11.76], [8.28, 10.356, 7.481], [5.637, 10.08, 11.81], [6.818, 10.139, 8.164], [4.544, 0.043, 5.362], [1.01, 3.415, 11.594], [3.825, 3.416, 12.106], [3.234, 9.835, 12.126], [9.48, 9.358, 9.547], [5.759, 1.071, 5.915], [3.595, 9.379, 7.512], [4.807, 7.721, 12.52], [6.911, 3.061, 10.041], [9.48, 6.137, 7.135], [2.36, 4.215, 11.968], [8.721, 3.647, 7.485], [3.735, 7.748, 5.503], [1.459, 9.045, 10.031], [0.486, 8.895, 5.878], [9.375, 2.157, 9.912], [7.544, 7.648, 10.121], [1.92, 6.02, 6.683], [4.563, 8.34, 8.316], [7.727, 1.233, 11.831], [1.916, 9.595, 5.433], [5.817, 5.453, 10.117], [0.292, 7.362, 5.309], [4.417, 8.982, 11.522], [8.136, 2.516, 10.889], [8.717, 0.44, 6.01], [3.476, 9.358, 5.884], [0.119, 4.393, 5.726], [10.071, 3.192, 6.72], [9.24, 4.888, 12.3], [9.642, 1.796, 6.008], [0.574, 0.648, 8.508], [0.677, 9.538, 12.519], [0.578, 2.336, 12.734], [3.549, 1.954, 12.669], [8.234, 5.179, 7.622], [8.188, 9.29, 11.862], [5.866, 0.78, 7.511], [6.03, 5.578, 20.807], [6.267, 3.037, 17.676], [4.282, 6.691, 20.516], [6.111, 6.724, 16.862], [6.029, 4.205, 22.279], [4.447, 4.004, 18.198], [0.783, 2.914, 21.907], [0.465, 5.268, 16.551], [2.532, 4.205, 22.278], [5.996, 0.114, 18.699], [7.782, 8.164, 21.903], [2.699, 1.087, 16.528], [0.784, 9.42, 20.32], [0.589, -0.103, 16.53], [7.779, 4.21, 18.213], [9.589, 2.68, 15.194], [2.53, 5.578, 20.804], [2.531, 9.455, 22.279], [9.532, 0.331, 20.803], [9.531, 4.208, 22.28], [2.532, 1.764, 22.334], [6.032, 7.014, 22.332], [0.682, 9.271, 18.238], [0.783, 4.169, 20.323], [9.562, 6.858, 16.754], [9.296, 2.899, 18.011], [4.104, 7.427, 17.304], [3.681, 2.27, 17.884], [4.222, 1.944, 15.38], [7.78, 4.169, 20.324], [7.782, 2.914, 21.907], [5.886, 6.946, 14.904], [9.532, 1.766, 22.331], [2.531, 7.014, 22.33], [4.282, 1.443, 20.516], [9.532, 7.017, 22.331], [9.236, 0.073, 14.464], [9.576, 5.383, 18.71], [7.868, 5.576, 16.727], [7.78, 9.419, 20.319], [7.667, 0.438, 16.624], [9.538, 0.159, 18.641], [2.492, -0.234, 18.581], [2.516, 5.029, 18.408], [7.781, 6.694, 20.515], [4.481, 5.052, 16.472], [6.044, 5.407, 18.691], [7.764, 9.456, 18.129], [9.442, 8.142, 18.29], [4.277, -0.217, 16.69], [9.595, 1.412, 16.654], [6.031, 0.328, 20.806], [3.364, 7.442, 14.687], [2.155, 0.298, 14.569], [9.531, 9.457, 22.273], [0.783, 8.164, 21.903], [4.281, 9.416, 20.322], [0.783, 1.446, 20.516], [0.436, 9.562, 14.533], [0.636, 4.063, 18.146], [4.282, 4.167, 20.321], [6.032, 1.764, 22.332], [6.032, 9.455, 22.278], [4.282, 8.162, 21.905], [7.762, 8.188, 16.403], [7.781, 1.445, 20.515], [2.531, 0.329, 20.807], [2.638, 6.31, 16.357], [0.781, 6.694, 20.514], [4.414, 9.175, 18.26], [9.53, 5.58, 20.807], [4.282, 2.913, 21.905], [2.093, 7.209, 11.963], [0.447, 4.164, 14.869], [5.462, 9.461, 14.425], [7.458, 9.596, 15.028], [2.358, 4.908, 14.834], [9.834, 5.196, 13.705], [1.119, 2.439, 17.01], [2.943, 5.955, 13.106], [1.359, 7.636, 17.342], [-0.194, 7.843, 15.191], [4.165, 0.483, 13.901], [1.948, 0.75, 12.474], [9.267, 1.856, 13.475], [5.64, 1.302, 17.032], [6.215, 8.13, 18.359], [4.101, 3.853, 14.896]]}, "notes_on_the_results": {"known_limit": "The melt's height was fixed by an assumed volume for each oxide, mostly near its crystal's, so the added thickness largely repeats that input, and says little about which volumes suit a glass. Also, the blank's own HfO₂ opens about two Si–O–Si bridges a cell, and leaves about four more oxygens on one Si, so a gain in bridges against the blank needn't mean that a layer makes any. "}, "run_times": ["melt and quench of 2 cells with the learned potential PET-MAD, 64 runs (160 atoms): 1,959 to 4,689 s each on 4 vCPUs (AMD EPYC, Intel Xeon).", "r²SCAN relaxation, 128 runs (160 atoms): 95 to 532 s each on 16 vCPUs (AMD EPYC, Intel Xeon).", "HSE06 single point, 4 runs (160 atoms): 400 to 609 s each on 16 vCPUs (AMD EPYC, Intel Xeon)."]}